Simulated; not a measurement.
{"formula": "SbP5O14", "space_group": "Pnma", "property": "point defect", "of": {"defect": "interstitial O"}, "method": {"name": "DD-RSH-CAM supercell at one k-point, with the atoms held where r²SCAN left them after a search in PBEsol, and corrected for its size", "program": "VASP 6.6.1, with our DFT code for the band gap and the permittivities, and pydefect 0.10.1 for the correction"}, "notes": ["Charges from +2 to −2 were calculated, in a supercell of 80 atoms whose images lie 8.7 Å apart. There, at one mean-value k-point, away from Γ, VASP relaxed 16 defect structures with PBEsol, and then, with r²SCAN, the best at each charge that the defect held. A relaxation stops, often at its first step in the second functional, once it is predicted to gain under 4 meV more in the first or 8 meV in the second, and that gain is counted. One that runs out of steps may have up to 50 meV left. The size correction (after Kumagai and Oba) uses a static permittivity of 11 to 21 by axis.", "Only its likeliest places were calculated, so a lower one may have been missed. Only the nearest neighbours are listed, so longer bonds may be left out.", "In our tests on nine oxides of Zn, Cd or main-group metals, DD-RSH-CAM's gap was always wider than the measured one, by 0.7 eV on average. So this gap may be too wide, and levels may lie nearer one edge or both than is given.", "The remaining notes are on the crystal's structure and ground state.", "The gap in r²SCAN is typically 20 to 30% too narrow, by our tests.", "With spin–orbit coupling a gap in r²SCAN is usually too narrow, so it needn't be nearer the real one than the gap without."], "caution": "Some of these results are doubtful; see the notes after them.", "values": {"host_band_gap_eV": 8.29, "stable_charges": [2, -2], "transition_levels": [{"charges": "+2/-2", "above_valence_band_eV": 2.62, "below_conduction_band_eV": 5.68}]}, "structure": {"cell": {"a": 8.739, "b": 12.884, "c": 9.117}, "sites": [["Sb", "4c", 0.0207, 0.25, 0.083], ["P", "4c", 0.435, 0.25, 0.0056], ["P", "8d", 0.0029, 0.582, 0.2999], ["P", "8d", 0.248, 0.5652, 0.7721], ["O", "4c", 0.2768, 0.25, 0.9492], ["O", "4c", 0.4707, 0.25, 0.165], ["O", "8d", 0.0059, 0.6305, 0.156], ["O", "8d", 0.0296, 0.1536, 0.5641], ["O", "8d", 0.1248, 0.5026, 0.6755], ["O", "8d", 0.1511, 0.1161, 0.1617], ["O", "8d", 0.1559, 0.526, 0.3491], ["O", "8d", 0.1737, 0.6259, 0.8893]], "relaxed_in": "r²SCAN", "starting_structure": "a guess, made by putting other elements into another crystal's structure, and relaxing or resizing it with learned potentials"}, "ground_state": {"method": "r²SCAN", "program": "our DFT code", "energy_above_hull_meV_per_atom": 0, "magnetic_order": "none"}, "notes_on_the_results": {"notes": ["VASP then ran DD-RSH-CAM on five of the defect's structures and on the perfect cell, with the atoms held. Those are the states that were stable in r²SCAN or might become so, and the hybrid hasn't tested any other charge. The valence-band top is the perfect cell's highest level, moved by r²SCAN's step from its k-point to the true top, and the gap of 8.3 eV is DD-RSH-CAM's by our DFT code. These values leave out spin–orbit coupling, which narrows the ground state's gap by 0.14 eV. DD-RSH-CAM's share of exact exchange falls from 100% at short range to 35% at long range, which is the inverse of the crystal's electronic permittivity, and is half way between at 0.4 Å.", "As the Fermi level rises through the gap, the defect's charge goes from +2 to −2. (+2/−2) lies 2.62 eV above the valence-band top and 5.68 eV below the conduction-band bottom. It takes more than one electron at once (negative U), and there the charge +1 lies 0.91 eV higher, 0 lies 0.19 eV higher and −1 lies 0.68 eV higher.", "Counting from the valence-band top, the study from r²SCAN's energies, in HSE06's gap of 6.3 eV, has (+2/0) at 1.37 eV; (0/−2) at 1.54 eV. That puts (+2/0) 4.95 eV and (0/−2) 4.79 eV below HSE06's conduction-band bottom.", "At a charge of −2, it has 1 P at 1.46 Å, and one P atom has moved 1.3 Å towards it. At a charge of +2, it has 1 O at 1.47 Å.", "At a charge of +2, DD-RSH-CAM leaves a force of 2.2 eV/Å, net of any in the perfect cell, on an atom, so that state might gain up to some tenths of an eV by relaxing.", "The remaining notes are on the crystal's structure and ground state.", "The ground state's band edges weren't searched for again with spin–orbit coupling, so its gap with that may be too wide."], "on_the_method": {"known_error": "This sort of defect wasn't checked systematically, but donors' levels deeper than 0.1 eV were 0.4 eV from measured ones on average, and anion vacancies' 0.2 eV."}}, "run_times": {"this_property": ["Our DFT code, r²SCAN DFPT permittivity and Born charges with their ground state (80 atoms, 12 k-points, further k-points of its own for the field's response): 84 s on 16 vCPUs (Intel Xeon).", "Our DFT code, RPA@r²SCAN dielectric matrix at one q-point with its ground state (80 atoms, 1 k-point, 4,282 empty bands, 100 eV screening cutoff): 6.4 min on 16 vCPUs (Intel Xeon).", "Our DFT code, DD-RSH-CAM single point (80 atoms, 4 k-points): 3.5 min on 32 vCPUs (Intel Xeon).", "Our DFT code, DD-RSH-CAM's screened stand-in single point with band energies (80 atoms, 4 k-points, bands at 2 k-points): 6.1 min on 32 vCPUs (Intel Xeon).", "Our DFT code, r²SCAN single point (80 atoms, 12 k-points): 10 s on 16 vCPUs (AMD EPYC).", "Our DFT code, HSE06 single point with band energies (80 atoms, 4 k-points, bands at 2 k-points): 5.6 min on 32 vCPUs (Intel Xeon).", "Our DFT code, r²SCAN single point with band energies (80 atoms, 24 k-points, bands at 4 k-points): 55 s on 16 vCPUs (Intel Xeon).", "Our DFT code, r²SCAN DFPT Γ-point phonons, permittivity and Born charges with their ground state (80 atoms, 12 k-points, further k-points of its own for the field's response): 4.3 min on 16 vCPUs (AMD EPYC).", "pydefect, finite-size charge corrections, 19 runs: 2 to 4 s each on 4 vCPUs, summing to 50 s.", "Its runs, timed or not, include those on the perfect crystal, and the semilocal search for the defect's structures."]}}